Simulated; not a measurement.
{"title": "A matched pair for the selective deposition of ZrO₂: ZrCl₄, with no inhibitor, on TiN(100) and on HfO₂", "precursor": "ZrCl₄ [zirconium tetrachloride]", "series": ["Selective deposition: each precursor, with no inhibitor, on two surfaces. The first is bare TiN(100), and the second is amorphous HfO₂ with 6.7 OH per nm²"], "method": "Plane-wave PAW DFT, on periodic slabs. Learned potentials quenched any glass and proposed the poses and paths, and r²SCAN+rVV10 refined the lowest, so it gives the structures, bond lengths and charges. The other functionals' energies are single points on those structures, with hybrids only where the slab has a gap. A lower pose or path may exist, and only a few sorts of first reaction were searched.", "known_errors": "Such calculations failed our test of whether they predict a measured selectivity. A kinetic rule, which we fixed beforehand, turned their energies into a call of growth on one surface, on the other, or with no selectivity. It was right for 22 of 50 published cases (44%), where always saying “no selectivity” is right for 25. Of the 25 selective cases it got 6 and had 3 backwards, and it called 9 of the other 25 selective. Where all the functionals agreed it was right for 19 of 38. On 24 further cases it got 11, as does that same guess. This tests the slabs, the energies and that rule together, and says nothing of any one energy's accuracy. The simpler comparisons of rates that are given here weren't tested themselves, and neither they nor the methods' agreement should be read as a forecast of whether or where a film grows. Each surface is one small, ideal patch, which is taken to stay as it is. A rate is that of the most reactive site that was found, however scarce, so a face with few such sites can seem as reactive as one with many. Steps, grain boundaries, dirt, later reactions, the precursor's decomposition in the gas and the growth of nuclei are left out, so a ratio of first steps' rates isn't a film's selectivity. This method's transition states missed our check against measurements: r²SCAN+rVV10 put 18 of 19, mostly of small molecules on silicon and metals, lower against the gas than experiments do, and was off by 0.38 eV on average (76% of their mean size, or 3.7 decades in a rate at 250 °C), and rev-vdW-DF2 by 0.30 eV (59%). A second check judged r²SCAN+rVV10's mean errors by pass marks that we fixed beforehand. Its measurements are mostly of small molecules, and its desorptions mostly of weakly bound ones, near 200 K. The 55 free-energy barriers to desorption from metals were 22% off, mostly too high, which passes, but is no better than guessing one value for all (rev-vdW-DF2 was 30% off, mostly too low, and misses). Without Au and Ag r²SCAN+rVV10's error is 32%, which would miss. The 31 on bare oxides and graphite were 18% off, which passes (rev-vdW-DF2 was 29% off, and misses). The 20 prefactors of desorption were 1.5 decades off, mostly too high, which only just passes, but is no better than guessing one value for all. The 16 free-energy barriers to a first reaction on metals were 26% off, mostly too low, which misses (rev-vdW-DF2 was 26% off, mostly too low, and misses). The 14 free-energy barriers to a layer's decomposition on metals were 51% off, mostly too high, which misses, and is no better than guessing one value for all (rev-vdW-DF2 was 50% off, and misses). The worst was four times too high, in a perfect layer that left its fragments no free site, and 3 more layers gave no value. The 10 chances that a precursor reacts at a collision were 4.2 decades off, too high in 8, which misses, and is no better than guessing one value for all (rev-vdW-DF2 was 4.0 decades off, too high in 8, and misses). About half of those references are our estimates from the dose that saturates a face, whereas the calculation is for its best site. The 12 chances that H₂ or CH₄ reacts at a collision with a metal were 1.6 decades off, too high in 12, which passes (rev-vdW-DF2 was 1.0 decades off, too high in 10, and passes). The 43 full layers' densities were 27% off, which misses. On metals the outcome was right for 42 of 43 molecules that react on heating, and 18 of 27 that leave whole, which misses. Another 5 of its slowest cases hadn't ended. No rate was checked for a precursor of Mo, Ru or Hf, on a native oxide, or for any precursor on a layer. ", "definitions": "Energies are electronic ones, in eV, with no zero-point term. A binding energy, a top and a reaction energy count from the surface and the molecule apart, and are negative where they lie lower. A reaction's top is its highest saddle, or what stands in for one, and its products may lie higher still. Its barrier is that top above the whole molecule's bound state, as it's given. No barrier was searched between that state and the gas or a path's start, so the desorption barrier is taken as the binding's size. A reaction's values are those of the site where its path was followed, and its product may lie lower at another. A table of the fastest reaction's rates takes each method's own fastest at each temperature. A star marks what is bound to the surface, and ·H a molecule or ligand that has taken up a hydrogen.", "rates": {"about": "Rates are by transition-state theory, from each named method's energies on r²SCAN+rVV10's structures, with a value for each temperature. The spread is the range of the methods' logarithms. rev-vdW-DF2 and optB88-vdW are close kin, so their agreement shows little. Gases are ideal, with their translation, rigid rotation, symmetry number and spin. Calculated vibrations are r²SCAN+rVV10's harmonic ones, of the whole molecule and of the surface's light atoms that it engages. A small imaginary one counts as real, and any under 50 cm⁻¹ is raised to that. Estimated vibrations come from a rule of ours, which turns a gas's rigid motions into soft vibrations and is fitted to calculated ones, so their prefactors are only typical ones. On 919 calculated states, most of them outside that fit, it misses the free energy's thermal part by 12% on average (about 13-fold in a rate at 280 °C), and by far more with bulky ligands, so it's shifted to match a like calculated state where there is one. Every site is taken to cover 0.2 nm², to match the calculated one, to ignore its neighbours and to trap each molecule that strikes it while it's empty. Desorption follows from that by detailed balance. “At once” marks a constant over kT/h, about 10¹³ s⁻¹, where this theory fails and no spread is given. A reaction's rate is how fast an unreacted site is converted for good, if that were its only reaction. A product can fall back until its by-product leaves, or until a further step uses it up, which is assumed to take a second. Only the time that a site spends unreacted is counted, so a rate can exceed that step's. The rate includes the wait for a molecule, so it can't exceed the collisions, and methods that all reach that limit may still differ on the barrier. Tunnelling, other conformers and a weakly bound molecule's free gliding are left out, so the spread isn't the whole error. These are single steps on an ideal face, and not rates of growth.", "celsius": [150, 250, 350], "pressures_Pa": {"precursor": 10}}, "surfaces": {"TiN(100)": {"is": "bare TiN(100)", "work_function_eV": {"r²SCAN+rVV10": 2.79}}, "HfO₂": {"is": "amorphous HfO₂ with 6.7 OH per nm²", "note": "This is one patch of 1.2 nm² of one glass, whose sites differ from each other and from other patches'.", "slab's_band_edges_from_the_vacuum_eV": {"r²SCAN+rVV10": {"highest_filled": -5.69, "lowest_empty": -1.4}, "HSE06-D3(BJ)": {"highest_filled": -6.39, "lowest_empty": -1.07}}}}, "precursor_on_the_clean_surfaces": {"TiN(100)": {"cell": "1.16 nm², 104 atoms before the gas, 3×3 k-points and 510 eV", "whole_molecule": {"held_by": "1 bond between its Zr and the face's N and 4 bonds between its Cl and the face's Ti", "shortest_distances_Å": {"its Zr to the face's N": 2.06, "its Cl to the face's Ti": 2.57}, "its_most_stretched_bond": "Zr–Cl, by 7%", "bader_charge_of_the_bound_molecule_e": -0.74, "binding_energy_eV": {"r²SCAN+rVV10": -3.87, "rev-vdW-DF2": -3.38, "optB88-vdW": -3.54, "spread": "0.49 eV (13%)"}, "vibrations": "calculated", "desorption": {"log10_prefactor_per_second_at_250_C": 18.5, "log10_rate_constant_per_second": {"r²SCAN+rVV10": [-26.2, -17.6, -11.9], "rev-vdW-DF2": [-20.5, -13.0, -8.0], "optB88-vdW": [-22.3, -14.5, -9.2], "spread": [5.7, 4.6, 3.9]}}}, "fastest_reaction_by_r²SCAN+rVV10_at_250_C": {"equation": "ZrCl₄ → ZrCl₃* + Cl*", "doubts": ["Some of these results are doubtful; see the notes after them."], "sort": "scission of its Zr–Cl bond", "lengths_at_its_top_Å": {"Zr–Cl, parting": 3.96}, "bader_charge_of_the_gas's_atoms_at_its_end_e": -0.81, "barrier_eV": {"r²SCAN+rVV10": 1.49, "rev-vdW-DF2": 1.42, "optB88-vdW": 1.39, "spread": "0.10 eV (7%)"}, "top_eV": {"r²SCAN+rVV10": -2.37, "rev-vdW-DF2": -1.97, "optB88-vdW": -2.15, "spread": "0.40 eV (17%)"}, "reaction_energy_eV": {"r²SCAN+rVV10": -2.44, "rev-vdW-DF2": -2.03, "optB88-vdW": -2.21, "spread": "0.41 eV (17%)"}, "vibrations": "calculated", "log10_prefactor_per_second_at_250_C": 13.4, "notes_on_the_results": {"doubts": ["By r²SCAN+rVV10 at 250 °C its product mostly falls back, so its rate rests on the assumed further step, and would be higher if that is quicker."]}}, "log10_rate_of_the_fastest_reaction_per_site_per_second": {"r²SCAN+rVV10": [-15.7, -12.5, -10.3], "rev-vdW-DF2": [-14.8, -11.8, -9.7], "optB88-vdW": [-14.6, -11.5, -9.5], "spread": [1.1, 1.0, 0.8]}}, "HfO₂": {"cell": "1.19 nm², 105 atoms before the gas, 1×1 k-points and 540 eV", "doubts": ["Some of these results are doubtful; see the notes after them."], "whole_molecule": {"held_by": "2 bonds between its Zr and the face's O, 2 bonds between its Cl and the face's Hf and 3 hydrogen bonds between its Cl and the face's H", "shortest_distances_Å": {"its Zr to the face's O": 1.94, "its Cl to the face's Hf": 2.62, "its Cl to the face's H": 2.07}, "its_most_stretched_bond": "Zr–Cl, by 14%", "bader_charge_of_the_bound_molecule_e": -0.19, "binding_energy_eV": {"r²SCAN+rVV10": -2.75, "rev-vdW-DF2": -2.25, "optB88-vdW": -2.45, "HSE06-D3(BJ)": -2.93, "ωB97M-V": -2.85, "spread": "0.68 eV (25%)"}, "vibrations": "calculated", "desorption": {"log10_prefactor_per_second_at_250_C": 18.9, "log10_rate_constant_per_second": {"r²SCAN+rVV10": [-12.4, -6.4, -2.3], "rev-vdW-DF2": [-6.5, -1.6, 1.7], "optB88-vdW": [-8.8, -3.5, 0.1], "HSE06-D3(BJ)": [-14.5, -8.1, -3.8], "ωB97M-V": [-13.6, -7.4, -3.2], "spread": [8.0, 6.5, 5.5]}}}, "fastest_reaction_by_r²SCAN+rVV10_at_250_C": {"equation": "O–H* + ZrCl₄ → O–ZrCl₃* + HCl", "sort": "exchange of its Cl with the face's O–H", "lengths_at_its_top_Å": {"O–H, parting": 1.11, "H–Cl, forming": 1.65, "Zr–O, forming": 2.11}, "barrier_eV": {"r²SCAN+rVV10": 1.08, "rev-vdW-DF2": 0.93, "optB88-vdW": 0.97, "HSE06-D3(BJ)": 1.06, "ωB97M-V": 1.19, "spread": "0.26 eV (24%)"}, "top_eV": {"r²SCAN+rVV10": -1.67, "rev-vdW-DF2": -1.32, "optB88-vdW": -1.48, "HSE06-D3(BJ)": -1.86, "ωB97M-V": -1.66, "spread": "0.54 eV (32%)"}, "reaction_energy_with_the_by_product_in_the_gas_eV": {"r²SCAN+rVV10": -1.5, "rev-vdW-DF2": -1.22, "optB88-vdW": -1.37, "HSE06-D3(BJ)": -1.69, "ωB97M-V": -1.67, "spread": "0.47 eV (31%)"}, "desorption_barrier_of_the_by_product_eV": {"r²SCAN+rVV10": 0.32, "rev-vdW-DF2": 0.28, "optB88-vdW": 0.32, "HSE06-D3(BJ)": 0.33, "ωB97M-V": 0.25, "spread": "0.08 eV (25%)"}, "vibrations": "calculated and estimated", "log10_prefactor_per_second_at_250_C": 12.9, "notes_on_the_results": {"doubts": ["A neighbouring proton served, and at the path's end its group hasn't got the reacting group's own in return."]}}, "log10_rate_of_the_fastest_reaction_per_site_per_second": {"r²SCAN+rVV10": [1.6, 3.6, 4.1], "rev-vdW-DF2": [3.2, 4.1, 4.1], "optB88-vdW": [2.8, 4.1, 4.1], "HSE06-D3(BJ)": [1.7, 3.7, 4.1], "ωB97M-V": [0.2, 2.6, 3.9], "spread": [3.0, 1.5, 0.2]}, "other_reactions": [{"equation": "ZrCl₄ → ZrCl₃* + Cl*", "r²SCAN+rVV10": {"top_eV": -1.81, "reaction_energy_eV": -2.29}, "notes_on_the_results": {"doubts": ["At 250 °C its product mostly falls back."]}}], "notes_on_the_results": {"doubts": ["One of the face's protons moved to, or well towards, another atom under the bound molecule. The binding includes that, and no barrier to it was searched for."]}}}, "comparison": {"about": "These are calculated steps on ideal slabs, and no forecast of whether or where a film grows, even where the methods agree. A rule that we built on such steps called 22 of 50 published cases of selective deposition rightly (44%), where always saying “no selectivity” gets 25. What follows comes from the same states as the rates above. The precursor's uptake is how often an empty site gains it for at least a second. Where the bound molecule stays that long, every collision is assumed to count, less any that a calculated saddle before that state turns back. Otherwise it's the collisions times the chance of its likeliest reaction that leaves its central atom there. It has a range where a product can fall back or carry that atom off, or where the whole molecule, if it ignored its neighbours, would fill most sites but leaves within a second, as the further step that uses that state up takes a second or no time. Where r²SCAN+rVV10 has a by-product leave within that second, its calculated exit is the further step, and gives no range.", "log10_of_the_precursor's_uptake_on_TiN(100)_over_that_on_HfO₂": {"r²SCAN+rVV10": [0.0, 0.0, 0.0], "rev-vdW-DF2": [0.0, 0.0, 0.0], "optB88-vdW": [0.0, 0.0, 0.0], "spread": [0.0, 0.0, 0.0]}, "at_250_C": "By r²SCAN+rVV10, on TiN(100) the precursor binds by 3.9 eV and stays, and is assumed to be taken up at every collision, which is an upper limit, as any barrier on its way in is left out. On HfO₂ the precursor binds by 2.7 eV and stays, and is assumed to be taken up at every collision, which is an upper limit, as any barrier on its way in is left out. Its calculated uptake is within tenfold on the two by all 3 methods. It's over 1 s⁻¹ on both by all 3 methods."}, "run_times": {"about": "Measured hours of all the calculations that this pair draws on, most of which other records share. A card is a GPU.", "programs": ["dft", "dft", "PET-MAD-S 1.6.0", "simple-dftd3 1.7"], "r²SCAN+rVV10": {"core_hours": 199.15}, "rev-vdW-DF2": {"core_hours": 16.89}, "optB88-vdW": {"core_hours": 14.49}, "HSE06-D3(BJ)": {"core_hours": 33.81, "card_hours": 0.01}, "ωB97M-V": {"core_hours": 112.3, "card_hours": 0.01}, "searches, and other runs": {"core_hours": 67.37, "card_hours": 0.07}}}